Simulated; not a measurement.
{"formula": "Co2Cr3O12", "space_group": "Pbcn", "property": "Bader charges", "method": {"name": "r²SCAN+U (U = 2.3 eV on Co and 1 eV on Cr), with Bader's analysis of the density", "program": "our DFT code", "known_error": "In our tests on over 100 crystals, our DFT code's and VASP's mean charges of an element differed by 0.01 e in the median, and by about 0.3 e at most, in perchlorates, where our DFT code's match a calculation with all the electrons."}, "notes": ["Sites are numbered by element in the order of the structure's list, and are given only where an element's atoms differ by 0.05 e or more.", "A Bader charge is not an oxidation state: in a salt it's usually smaller, and in an alloy it also counts how the atoms share the space.", "Our own script averages the atoms' charges, and gives any maximum of the density on a bond between two like atoms of a non-metal or metalloid to those atoms.", "The remaining notes are on the crystal's structure and ground state.", "In our tests on oxides, the gap in r²SCAN with a U missed measured ones by 0.5 eV on average, and was about as often too wide as too narrow.", "r²SCAN+U can choose the wrong magnetic order, or give one to a crystal that really has none."], "caution": "The crystal's structure or ground state is in some doubt; see the notes after the results.", "values": {"mean_charges_e": {"Co": 1.87, "Cr": 2.24, "O": -0.87}, "charges_of_unlike_sites_e": {"O1": -0.87, "O2": -0.86, "O3": -0.89, "O4": -0.9, "O5": -0.84, "O6": -0.85}, "mean_basin_volumes_Å3": {"Co": 7.5, "Cr": 7.3, "O": 16.2}}, "structure": {"cell": {"a": 12.26, "b": 8.902, "c": 8.908}, "sites": [["Co", "8d", 0.1213, 0.2492, 0.04], ["Cr", "4c", 0, 0.5174, 0.25], ["Cr", "8d", 0.1473, 0.0906, 0.3817], ["O", "8d", 0.0262, 0.1572, 0.4112], ["O", "8d", 0.0523, 0.3797, 0.8814], ["O", "8d", 0.0964, 0.4071, 0.1806], ["O", "8d", 0.1463, 0.0973, 0.903], ["O", "8d", 0.1856, 0.1286, 0.2108], ["O", "8d", 0.2318, 0.1633, 0.5022]], "relaxed_in": "r²SCAN+U (U = 2.3 eV on Co and 1 eV on Cr)", "starting_structure": "a calculated one from the Alexandria database"}, "ground_state": {"method": "r²SCAN+U", "program": "our DFT code", "energy_above_hull_meV_per_atom": 64, "magnetic_order": "antiferromagnetic", "kind_of_order_is_decided_in_this_method": false}, "notes_on_the_results": {"notes": ["The basins leave out 5% of the cell, where the density is under 0.001 electrons per bohr³.", "The remaining notes are on the crystal's structure and ground state.", "The magnetic order is undecided, since the lowest states are too close to rank with confidence.", "The gap depends on the order: in r²SCAN+U and on the same k-points, another state, with a net moment of 8.0 μB per formula unit, has a gap that is 0.07 eV narrower."]}, "run_times": {"this_property": ["Our DFT code, r²SCAN+U single point with Bader charges (68 atoms, 36 k-points, spin-polarised): 2.8 min on 16 vCPUs (AMD EPYC)."]}}